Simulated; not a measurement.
{"formula": "Ba2Gd(CO3)2F3", "space_group": "Pbcn", "property": "electric field gradients and quadrupole couplings", "method": {"name": "r²SCAN", "program": "dft", "known_error": "In our tests on 74 crystals, none a known magnet or with a U, 83 quadrupole couplings lay typically 10% from the measured ones, but small ones can be far off, and in four salts with nearly degenerate d orbitals Fe's Mössbauer splittings were mostly 1.6 to 3 times too large."}, "notes": ["The gradients are for atoms at rest. Vzz is the tensor's principal value of largest size. A coupling is the size of eQVzz/h, for the isotope's tabulated quadrupole moment Q (Stone, IAEA, INDC(NDS)-0833, 2021). A site's number counts its element's sites in the structure's order.", "Spin–orbit coupling is left out, which can move the gradients at and beside Gd. In our tests it moved some heavy elements' by next to nothing, and Bi's in Bi₂Se₃ by over half.", "The gradient at Gd is less sure than the known error says: in our tests on three metals, Gd's was 0.4 to 1.6 times the measured one.", "The gradients are those of the magnetic state, whose order, uneven filling of the orbitals or slight distortion can give a site a gradient or an asymmetry that the structure's symmetry forbids. Where it makes a site's atoms differ, the largest is given. An NQR line leaves out the hyperfine field of that order, which would split it.", "The remaining notes are on the crystal's structure and ground state.", "The gap in r²SCAN is typically 20 to 30% too narrow, by our tests.", "r²SCAN can choose the wrong magnetic order, or give one to a crystal that really has none."], "caution": "Some of these results are doubtful; see the notes after them.", "values": {"sites": {"Ba": {"Vzz_1e21_V_per_m2": -7.62, "asymmetry": 0.57, "isotope": "137Ba", "quadrupole_coupling_size_MHz": 43.5, "highest_NQR_line_MHz": 22.9}, "Gd": {"Vzz_1e21_V_per_m2": 3.15, "asymmetry": 0.54, "isotope": "155Gd", "quadrupole_coupling_size_MHz": 96.7, "highest_NQR_line_MHz": 50.7}, "C": {"Vzz_1e21_V_per_m2": 2.96, "asymmetry": 0.1}, "O1": {"Vzz_1e21_V_per_m2": 11.7, "asymmetry": 0.79, "Vzz_axis": "towards a neighbouring C", "isotope": "17O", "quadrupole_coupling_size_MHz": 7.22, "highest_NQR_line_MHz": 1.98}, "O2": {"Vzz_1e21_V_per_m2": 11.9, "asymmetry": 0.81, "Vzz_axis": "towards a neighbouring C", "isotope": "17O", "quadrupole_coupling_size_MHz": 7.38, "highest_NQR_line_MHz": 2.01}, "O3": {"Vzz_1e21_V_per_m2": 11.6, "asymmetry": 0.89, "Vzz_axis": "towards a neighbouring C", "isotope": "17O", "quadrupole_coupling_size_MHz": 7.15, "highest_NQR_line_MHz": 1.92}, "F1": {"Vzz_1e21_V_per_m2": -2.98, "asymmetry": 0.99}, "F2": {"Vzz_1e21_V_per_m2": 1.62, "asymmetry": 0.75}}}, "structure": {"cell": {"a": 9.521, "b": 6.97, "c": 11.871}, "sites": [["Ba", "8d", 0.1201, 0.2393, 0.0712], ["Gd", "4c", 0, 0.7734, 0.25], ["C", "8d", 0.1944, 0.4791, 0.3219], ["O", "8d", 0.0888, 0.4803, 0.8861], ["O", "8d", 0.1897, 0.4585, 0.7191], ["O", "8d", 0.2025, 0.1181, 0.8583], ["F", "4c", 0, 0.1059, 0.25], ["F", "8d", 0.0956, 0.1493, 0.5756]], "relaxed_in": "r²SCAN", "starting_structure": "a measured one from the Crystallography Open Database"}, "ground_state": {"method": "r²SCAN", "program": "dft", "energy_above_hull_meV_per_atom": 0, "magnetic_order": "ferromagnetic", "kind_of_order_is_decided_in_this_method": false}, "notes_on_the_results": {"notes": ["By Löwdin's projections, O1's p orbital along the axis of Vzz holds 1.42 electrons, and the two across it 1.72 each on average; O2's p orbital along the axis of Vzz holds 1.42 electrons, and the two across it 1.72 each on average; O3's p orbital along the axis of Vzz holds 1.43 electrons, and the two across it 1.71 each on average. These counts move charge from anions to cations, so they compare only between sites with like neighbours, and to about 0.03 electron. In our tests such counts followed large changes of a gradient, but not always those of about 10%.", "Where the asymmetry is near 1, Vzz's sign and axis say little.", "The remaining notes are on the crystal's structure and ground state.", "The magnetic order is undecided, since the lowest states are too close to rank with confidence."]}, "run_times": {"this_property": ["r²SCAN single point with electric field gradients (56 atoms, 48 k-points, spin-polarised): 2.3 min on 16 vCPUs (AMD EPYC).", "r²SCAN single point (56 atoms, 48 k-points, spin-polarised): 88 s on 16 vCPUs (AMD EPYC).", "Together these used 60 vCPU-minutes."]}}